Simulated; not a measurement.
{"formula": "C2H6BaN8O4", "space_group": "C2/c", "property": "vacancy", "of": {"defect": "Ba vacancy", "charge": 0}, "method": {"name": "r²SCAN+rVV10 supercell, relaxed in a fixed cell", "program": "dft", "known_error": "In 25 pure metals the vacancy's energy was 0.3 eV from the measured one on average and up to 1.1 eV off, and five vacancies other than O's in compounds with a gap were 0.2 to 1.1 eV too low; no alloy or metallic compound was checked, and of magnetic compounds only two oxides, whose O vacancies were 0.3 and 0.9 eV too high."}, "notes": ["It is in a supercell of 126 atoms that repeats every 10.6 Å.", "In the compound the chemical potential of Ba is at most its element's, and wherever it is lower, the vacancy costs less by as much.", "Only the neutral defect was calculated, though in a crystal with a gap a charged one may cost less.", "The remaining notes are on the crystal's structure and ground state.", "The gap in r²SCAN+rVV10 is typically 20 to 30% too narrow, by our tests."], "caution": "Some of these results are doubtful; see the notes after them.", "structure": {"cell": {"a": 15.451, "b": 6.156, "c": 9.143, "beta": 107.06}, "sites": [["Ba", "4e", 0, 0.1416, 0.25], ["C", "8f", 0.1931, 0.4619, 0.8533], ["O", "8f", 0.0101, 0.2451, 0.5673], ["O", "8f", 0.1077, 0.4836, 0.8116], ["N", "8f", 0.1644, 0.0228, 0.0072], ["N", "8f", 0.1678, 0.0971, 0.1413], ["N", "8f", 0.2461, 0.387, 0.7707], ["N", "8f", 0.25, 0.4878, 0.4921], ["H", "8f", 0.044, 0.3188, 0.9234], ["H", "8f", 0.0578, 0.3279, 0.6411], ["H", "8f", 0.2377, 0.4333, 0.5944]], "relaxed_in": "r²SCAN+rVV10", "starting_structure": "a measured one from the Crystallography Open Database"}, "values": {"formation_energy_with_its_atom_put_in_its_element_eV": 10.78, "the_same_with_no_atom_moved_eV": 12.22, "element_as": "bcc Ba (space group Im-3m)", "change_of_net_moment_muB": 2.0}, "ground_state": {"method": "r²SCAN+rVV10", "program": "dft", "energy_above_hull_meV_per_atom": 204, "magnetic_order": "none"}, "notes_on_the_results": {"notes": ["Relaxing moves the nearest atoms: 6 O by 0.03 to 0.39 Å outwards; 4 N by 0.02 to 0.15 Å outwards; 4 H by between 0.62 Å inwards and 0.10 Å outwards. The distances that shorten by 0.4 Å or more, to under 3.6 Å, are 2 H–N from 2.55 to 2.02 Å, 2 H–N from 2.69 to 2.19 Å, 1 H–O from 3.80 to 2.81 Å, 1 H–O from 3.80 to 2.96 Å, 1 H–N from 3.66 to 3.22 Å, 2 H–O from 3.80 to 3.16 Å and 6 more, which may include new bonds. Further out, 2 H move by 0.9 to 1.0 Å.", "The crystal's gap in r²SCAN+rVV10 is 4.07 eV, and the vacancy leaves 2.0 empty states about 0.1 eV above the valence band.", "Many real oxides, nitrides and halides trap a hole on one or two anions beside a cation's vacancy, and a functional without exact exchange tends to spread it. So such a vacancy's empty levels may lie much deeper in the gap, and nothing here shows that it is a shallow acceptor.", "A learned potential (PET-OMat) gave DFT its first guess. It also pushed the atoms around this vacancy to look for other minima, and the lowest that it reached in that way led DFT to the same energy as another starting structure. From the undistorted crystal, DFT reached the same energy. Four further starting structures for DFT had a new bond between two of the vacancy's anions. Those gave no clearly lower form."]}, "run_times": {"this_property": ["The learned potential PET-OMat, relaxations of a supercell with a vacancy (125 atoms, 1 defect position): 6.7 min on 16 vCPUs (AMD EPYC).", "r²SCAN+rVV10 relaxation in a fixed cell, 15 runs (6 k-points): from 38 s (126 atoms, 7 steps) to 95 s (125 atoms, spin-polarised, 8 steps) on 16 vCPUs (AMD EPYC), summing to 18 min.", "r²SCAN+rVV10 single point, 31 runs: from 11 s (42 atoms, 54 k-points) to 90 s (125 atoms, 18 k-points, spin-polarised) on 16 vCPUs, summing to 24 min.", "r²SCAN+rVV10 single point (42 atoms, 18 k-points): 21 s on 4 vCPUs (AMD EPYC).", "Together these used 13 vCPU-hours.", "Its runs, timed or not, include those on the perfect crystal, but not any shared ones behind its element's energy."]}}